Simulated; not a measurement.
{"formula": "MgTe", "space_group": "F-43m", "property": "barrier to an ion's migration", "of": {"ion": "Te", "charge": -2, "mechanism": "vacancy", "path": "the easiest"}, "method": {"name": "r²SCAN+rVV10 in a supercell, on paths from nudged elastic bands in the learned potential PET-MAD", "program": "The DFT code, with UPET 0.3.1 and ASE 3.30 for the paths", "known_error": "For doubly charged ions in crystals without moments we have compared only four barriers with measurements, which plain r²SCAN missed by 0.1 to 0.3 eV, three of them too low."}, "notes": ["The barrier is the least energy, above the lowest form of one isolated vacancy, at which the hops that were found join into an endless path. The energy to make the vacancy, its binding to other defects, and zero-point motion are left out.", "The potential's own figures come from structures that the learned potential PET-MAD relaxed and DFT didn't. The potential was trained on r²SCAN, and has no notion of charge.", "Within one search, any second potential only recalculates the energies, with no atom moved, and its figures aren't given here.", "The search follows a limited number of forms and hops, and can miss a lower path.", "Fixed settings of the search for hops, unless a run says otherwise: BFGS relaxes the defect's forms to 0.015 eV/Å or for 150 steps, whichever comes first. Each hop is first relaxed halfway along, in up to 5 of the roomiest ways past the atoms in between. Only hops that may bear on a barrier, and a few more, get a band, by one of those ways. Another way gets one only if its middle lies below that band's top, so a lower way can be missed. A band starts with 5 to 9 images between its ends, and has springs of 1 eV/Å² and the improved tangent. FIRE moves it to 0.3 eV/Å or for 25 steps, and then, with its top image climbing and looser limits for the others, to 0.04 eV/Å or for 80 steps. A band that passes a resting place is split there. A top image that hasn't settled is then moved on its own, by BFGS. A hop is given up if its ends relax to other places, if over 0.12 eV/Å is left on its top image, or if an atom jumps over 2.2 Å between images. In a larger cell BFGS relaxes each form and saddle to 0.01 eV/Å or for 110 steps, with a saddle kept from moving along its band. Any band still running 120 minutes into the search is stopped, and so is any relaxation at 180 minutes.", "Fixed settings of DFT's correction of a hop: it takes up to 10 quasi-Newton steps, which start from the potential's force constants and move no atom over 0.2 Å. They end once the next is predicted to change the energy by under 0.02 eV, or 0.06 after the last that is allowed, and that change is added. A saddle whose first forces reach 0.15 eV/Å (rms) is also tested by a step off it, if any step is left.", "The values leave out spin–orbit coupling.", "The remaining notes are on the crystal's structure and ground state.", "The gap in r²SCAN+rVV10 is typically 20 to 30% too narrow, by our tests.", "With spin–orbit coupling a gap in r²SCAN+rVV10 is usually too narrow, so it needn't be nearer the real one than the gap without."], "caution": "Some of these results are doubtful; see the notes after them.", "structure": {"cell": {"a": 6.441}, "sites": [["Mg", "4a", 0, 0, 0], ["Te", "4c", 0.25, 0.25, 0.25]], "relaxed_in": "r²SCAN+rVV10", "starting_structure": "a calculated one from the Open Quantum Materials Database"}, "values": {"barrier_eV": 1.24, "path_crosses_the_crystal": "in all three directions", "hops_calculated_in_DFT": [{"between": "two Te sites", "length_Å": 4.55, "direction": "along ⟨110⟩", "saddle_above_the_lowest_form_eV": 1.24}], "neighbours_of_the_moving_ion": {"at_the_limiting_saddle": "3 Mg at 2.74 to 3.03 Å, 2 more Mg at 3.34 Å and 2 Te at 3.98 Å", "nearest_other_atom_there": "Te at 4.69 Å", "nearest_Mg_there_had_they_not_moved": "2.08 to 3.32 Å", "nearest_Mg_when_it_is_on_its_lattice_site": "4 at 2.79 Å"}, "by_the_learned_potential_alone": {"barrier_without_size_correction_eV": null, "energies_along_the_limiting_hop_without_size_correction_eV": [0.01, 0.14, 0.91, 1.4, 1.34, 1.29, 1.33, 1.4, 0.89, 0.15, 0.01], "limiting_hop_bows_by_Å": 0.5}}, "ground_state": {"method": "r²SCAN+rVV10", "program": "dft", "energy_above_hull_meV_per_atom": 0, "magnetic_order": "none"}, "notes_on_the_results": {"notes": ["The supercell has 54 atoms and repeats every 13.7 Å, with the crystal's lattice held. The vacancy is made by removing Te²⁻, against a uniform background charge, so no polaron goes with it.", "The barrier isn't corrected for the strain between the defect and its periodic copies, which is often worth 0.1 eV. The potential's correction, from a cell of 324 atoms (23.7 Å), wasn't applied, since its energies shift there against each other by up to 1.16 eV, which is more than strain would explain, so the cell's size may matter more than usual. By a sum over point charges, the charge's interaction with its copies makes the barrier too high by about 0.7 eV divided by the static permittivity, which wasn't calculated.", "In the potential, and before any correction for the cell's size, the limiting hop has a resting place on the way, 0.11 eV below the saddle.", "On the potential's vacancy and saddle, r²SCAN+rVV10 found forces of 0.26 eV/Å (rms). Relaxing them in r²SCAN+rVV10 moved atoms by up to 1.16 Å. That took 7 steps for the vacancy and 5 steps for the saddle.", "Of 2 candidate hops, the potential has a finished band for 1. Those with no finished band include one of 6.44 Å along ⟨100⟩, whose roughly relaxed middle lies at 3.68 eV.", "The potential's own barrier has no value, since the top of a hop that may decide the barrier changes from 1.40 to 0.24 eV between supercells of 54 and 324 atoms. Taken as they stand, its energies give 1.40 eV in this supercell."]}, "run_times": {"this_property": ["The learned potential PET-MAD, relaxations and nudged elastic bands for a vacancy's hops, then single points of the smaller cell in PET-OMat (53 atoms, at least 1 path, minima and saddles relaxed again with 323 atoms): 2.1 min on 16 vCPUs (AMD EPYC).", "The learned potential PET-MAD, finite-difference Hessian to precondition DFT's steps, 2 runs (53 atoms): 49 s each on 4 vCPUs (AMD EPYC).", "r²SCAN+rVV10 single point, 15 runs (53 atoms, 1 k-point, charged cell): 29 to 40 s each on 4 vCPUs (AMD EPYC), summing to 8.0 min.", "Together these used 72 vCPU-minutes."]}}